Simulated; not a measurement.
{"formula": "RbNaFe2Cl8", "space_group": "C2/m", "property": "Bader charges", "method": {"name": "r²SCAN+U+rVV10 (U = 2.5 eV on Fe), with Bader's analysis of the density", "program": "our DFT code", "known_error": "In our tests on over 100 crystals, our DFT code's and VASP's mean charges of an element differed by 0.01 e in the median, and by about 0.3 e at most, in perchlorates, where our DFT code's match a calculation with all the electrons."}, "notes": ["A Bader charge is not an oxidation state: in a salt it's usually smaller, and in an alloy it also counts how the atoms share the space.", "Our own script averages the atoms' charges, and gives any maximum of the density on a bond between two like atoms of a non-metal or metalloid to those atoms.", "The remaining notes are on the crystal's structure and ground state.", "In our tests on five chlorides and bromides, the gap in r²SCAN with a U was up to 1.5 eV too narrow.", "r²SCAN+U+rVV10 can choose the wrong magnetic order, or give one to a crystal that really has none."], "values": {"mean_charges_e": {"Rb": 0.9, "Na": 0.89, "Fe": 1.63, "Cl": -0.63}, "mean_basin_volumes_Å3": {"Rb": 29.3, "Na": 9.1, "Fe": 11.2, "Cl": 34.0}}, "structure": {"cell": {"a": 10.225, "b": 7.307, "c": 9.47, "beta": 99.5}, "sites": [["Rb", "2a", 0, 0, 0], ["Na", "2c", 0, 0, 0.5], ["Fe", "4i", 0.4074, 0, 0.7202], ["Cl", "4i", 0.2684, 0, 0.5172], ["Cl", "4i", 0.3194, 0, 0.9176], ["Cl", "8j", 0.0357, 0.2538, 0.7232]], "relaxed_in": "r²SCAN+U+rVV10 (U = 2.5 eV on Fe)", "starting_structure": "a calculated one from the Alexandria database"}, "ground_state": {"method": "r²SCAN+U+rVV10", "program": "our DFT code", "energy_above_hull_meV_per_atom": 22, "magnetic_order": "antiferromagnetic"}, "notes_on_the_results": {"notes": ["The basins leave out 5% of the cell, where the density is under 0.001 electrons per bohr³."]}, "run_times": {"this_property": ["Our DFT code, r²SCAN+U+rVV10 single point with Bader charges (24 atoms, 64 k-points, spin-polarised): 2.4 min on 16 vCPUs (Intel Xeon)."]}}